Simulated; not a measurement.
{"formula": "C4H6CdClN3O3S", "space_group": "P-1", "property": "spin–orbit splittings at the band edges", "method": {"name": "r²SCAN with spin–orbit coupling", "program": "dft", "known_error": "In our tests on 11 semiconductors with no atom heavier than tellurium, r²SCAN's split-off energies were typically 5% under the measured ones (in Carrier and Wei, arXiv:cond-mat/0403409), while its gaps are usually too narrow, and its spin splittings have had only one test against measurement (Sakano et al., arXiv:1205.3005)."}, "notes": ["The bands, and so the gap, were made self-consistent with spin–orbit coupling, with no atom moved.", "The crystal has an inversion, which with time reversal keeps every level twofold, so no band's spins are split.", "Coordinates of k are in the reciprocal axes of the conventional cell.", "The remaining notes are on the crystal's structure and ground state.", "The gap in r²SCAN+rVV10 is typically 20 to 30% too narrow, by our tests."], "structure": {"cell": {"a": 6.118, "b": 7.914, "c": 8.504, "alpha": 94.52, "beta": 102.26, "gamma": 91.86}, "sites": [["Cd", "1a", 0, 0, 0], ["Cd", "1c", 0, 0.5, 0], ["C", "2i", 0.1672, 0.3068, 0.4414], ["C", "2i", 0.2013, 0.1874, 0.5744], ["C", "2i", 0.445, 0.9193, 0.268], ["C", "2i", 0.4558, 0.6468, 0.259], ["O", "2i", 0.1215, 0.8864, 0.7741], ["O", "2i", 0.1366, 0.5764, 0.7774], ["O", "2i", 0.2643, 0.7215, 0.5695], ["N", "2i", 0.2591, 0.8557, 0.1721], ["N", "2i", 0.2659, 0.6829, 0.1667], ["N", "2i", 0.428, 0.2078, 0.6741], ["H", "2i", 0.0836, 0.21, 0.653], ["H", "2i", 0.1791, 0.0553, 0.5246], ["H", "2i", 0.1885, 0.4397, 0.4892], ["H", "2i", 0.28, 0.2844, 0.3589], ["H", "2i", 0.4959, 0.0521, 0.2953], ["H", "2i", 0.4856, 0.4789, 0.724], ["S", "2i", 0.1105, 0.7219, 0.6792], ["Cl", "2i", 0.2836, 0.2585, 0.0346]], "relaxed_in": "r²SCAN+rVV10", "starting_structure": "a measured one from the Crystallography Open Database"}, "values": {"r²SCAN_gap_without_the_coupling_eV": 5.18, "r²SCAN_gap_with_the_coupling_eV": 5.17, "valence_top_at": "Γ", "conduction_bottom_at": "zone-boundary point k = (0, 0, 0.5)", "valence_spin_splitting_meV": 0, "valence_spin_splitting_coefficient_α_eV_Å": 0, "conduction_spin_splitting_meV": 0, "conduction_spin_splitting_coefficient_α_eV_Å": 0}, "ground_state": {"method": "r²SCAN+rVV10", "program": "dft", "energy_above_hull_meV_per_atom": 205, "magnetic_order": "none"}, "notes_on_the_results": {"notes": ["Without the coupling, neither edge is a threefold level that lies clear of the other bands, so no split-off energy is given."]}, "run_times": {"this_property": ["r²SCAN single point, 2 runs (38 atoms): 7 s (24 k-points) and 17 s (96 k-points) on 16 vCPUs (AMD EPYC).", "r²SCAN single point with band energies, 2 runs (38 atoms, 24 k-points): 13 s (bands at 44 k-points) and 29 s (bands at 106 k-points) on 16 vCPUs (AMD EPYC).", "r²SCAN+SOC single point with band energies (38 atoms, 24 k-points, with a search for the band edges over many further k-points): 26 s on 16 vCPUs (AMD EPYC).", "Together these used 25 vCPU-minutes."]}}